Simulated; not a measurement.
{"material": "amorphous SiO₂/largely crystalline HfO₂ with an oxide layer of 50% Dy and 50% Lu", "family": "dipole layers between amorphous silica and largely crystalline hafnia", "design": {"dopant": "Lu", "codopant": "Dy", "share": 50}, "added_cations_1e14_per_cm2": {"Dy": 3.63, "Lu": 3.63}, "method": "Learned potentials made this structure. NEP89 quenched the two films, and PET-MAD relaxed them, and then, with every mass set to 25 u, melted the middle of the stack at 5000 K, held it at 3200 K for 4.5 ps, cooled it to 1400 K in 9 ps and then to 100 K, and relaxed it. r²SCAN in our DFT code at 500 eV (PAW, Γ point, dipole correction) then relaxed it for up to 12 steps, towards 0.12 eV/Å. Atoms tagged 0 stayed where the potentials put them, and those tagged 2 moved as one body. The undoped stacks' and crystalline oxides' values were calculated beforehand in our DFT code, with the same PAW files. A threshold shift is the vacuum step of a blank, which is the same stack with a layer of HfO₂, less this stack's. The learned potential is poor for open 4f shells, so it melted Y in place of Dy, and only the DFT relaxation tells the two apart. There Dy is trivalent, with its 4f electrons held in the core, so their levels are left out of the gap.", "check_against_measurements": "This method missed its check: for six elements, differences between mean shifts were 0.32 V off, where 0.25 was allowed and predicting no change gives 0.44. That supports a large change's direction, and not its size. The other quantities are unchecked. Measured with Dy alone, in other stacks: about −0.25 V from a 1 nm cap, of which an unknown share reached the interface (Van Elshocht et al., Journal of Vacuum Science and Technology B 27, 209, 2009). No measured shift was compared for Lu.", "limits": "There is no silicon channel, gate metal or fixed charge, and the layer was put at the interface by hand. The potentials have no explicit long-range electrostatics. PET-MAD's energies favour large dipoles more than r²SCAN's do, so it probably exaggerates differences between layers. The slab's free faces can set its gap. The melt's height is fixed by an assumed volume for each oxide, which the added thickness mostly repeats.", "note": "This is one small glass. Its step scatters from glass to glass by 0.6 to 1.2 V, depending on the layer, so only the mean of many is a prediction. A state's shares are as our DFT code divides it among the atoms, and another division would give other shares.", "caution": "Some of these results are doubtful; see the notes after them.", "zero_of_the_shifts": "The blank only adds HfO₂ to HfO₂, which should shift nothing, yet its vacuum step lies 0.26 ± 0.05 V from that of the stack with no layer, for an unknown cause. So the zero of these shifts is unsure by about that much, and those from the blank were mostly more negative than the measured ones.", "threshold_shift_of_all_cells_V": {"mean": -0.386, "standard_error": 0.072, "cells": 128, "mean_from_the_stack_with_no_layer": -0.121}, "r2SCAN": {"vacuum_step_hafnia_less_silica_eV": -1.082, "slab_gap_eV": 4.103, "highest_filled_state_shares": {"O": 0.95, "Si": 0.0, "Hf": 0.05, "Lu": 0.0, "Dy": 0.0}, "lowest_empty_state_shares": {"O": 0.47, "Si": 0.0, "Hf": 0.43, "Lu": 0.01, "Dy": 0.09}, "threshold_shift_V": -0.595, "largest_force_left_eV_per_angstrom": 0.074, "dopants": {"Dy": {"effective_coordination_number": 4.16, "oxygen_bond_angstrom": 2.202, "share_of_its_oxygens_on_Si": 0.53, "share_of_its_oxygens_on_Hf": 0.59}, "Lu": {"effective_coordination_number": 4.94, "oxygen_bond_angstrom": 2.179, "share_of_its_oxygens_on_Si": 0.44, "share_of_its_oxygens_on_Hf": 0.67}}, "Si_O_Si_bridges": 39, "oxygens_on_one_Si": 18, "O_O_bonds": 0}, "structure_from_the_learned_potentials": {"cell_angstrom": [10.5, 10.5, 29.0], "elements": "O O O O Si O O Si Si Si O O Si O O O O Si Si O O O O O Si Si O Si O O O O O Si Si Si O Si Si Si Si O O O O O O Si O O O O O O O O O O Si Si Si O O Si O O Si O O O Si O O O Hf O O Hf O O O Hf O O Hf O Hf Hf O O O O Hf Hf Hf O O O Hf Hf O O O O O O O Hf Hf Hf Hf O O Hf Hf O O O O Hf O O Hf Hf O Hf O Hf O O O Hf O O O O O O Hf O O O O O O Lu O Lu O Dy Lu Dy O O O O O Dy O O Dy Lu O O", "tags": "01001011111001110110111010011010100000000111001001101010000100000110111021211212122221222112111221122222221111111222111112112112121212122222121111111111111111111111", "positions_angstrom": [[6.782, 2.084, 7.351], [7.032, 1.093, 14.186], [2.41, 1.189, 8.148], [6.141, 0.869, 5.111], [10.49, 7.362, 11.563], [6.708, 7.78, 6.38], [8.918, 4.721, 12.715], [10.471, 1.699, 11.055], [9.772, 4.729, 11.306], [5.849, 10.498, 13.754], [2.474, 2.914, 12.137], [4.824, 8.987, 5.232], [7.979, 6.825, 6.798], [5.038, 2.332, 11.766], [4.759, 6.087, 9.76], [10.294, 7.499, 9.933], [10.348, 5.186, 8.033], [2.459, 0.392, 9.551], [9.542, 6.407, 8.981], [9.706, 1.882, 7.754], [1.371, 0.999, 10.565], [5.821, 10.366, 12.087], [8.866, 5.398, 10.104], [5.014, 4.557, 7.548], [5.215, 0.916, 11.02], [10.426, 5.354, 6.418], [1.465, 5.712, 5.966], [0.144, 2.722, 16.464], [2.182, 9.348, 9.16], [2.702, 5.34, 8.244], [9.521, 4.027, 20.171], [10.083, 3.88, 5.861], [10.306, 1.351, 12.578], [9.359, 0.531, 8.588], [7.016, 2.098, 5.738], [4.957, 0.007, 5.839], [5.346, 5.989, 5.29], [6.513, 0.741, 8.208], [1.21, 9.049, 7.872], [5.143, 7.518, 5.899], [9.977, 2.309, 6.207], [9.039, 7.337, 12.4], [4.29, 0.317, 14.181], [8.116, 6.358, 14.812], [9.336, 6.486, 5.922], [7.905, 10.429, 8.227], [3.757, 0.315, 10.553], [2.366, 6.455, 7.116], [0.948, 1.643, 5.872], [4.598, 6.305, 14.649], [6.103, 1.086, 9.712], [7.331, 5.355, 6.987], [0.496, 5.776, 11.644], [8.602, 1.874, 5.398], [3.841, 3.626, 9.857], [1.222, 7.476, 7.662], [6.362, 3.542, 5.338], [3.753, 7.246, 6.762], [2.174, 0.802, 6.552], [3.161, 6.98, 14.31], [5.979, 4.816, 6.268], [10.334, 9.829, 8.147], [5.356, 10.391, 7.437], [4.13, 4.898, 8.864], [1.809, 9.721, 6.524], [0.86, 8.567, 12.085], [3.834, 3.426, 11.475], [3.577, 0.885, 5.732], [10.33, 3.3, 10.85], [4.012, 6.418, 17.912], [8.211, 6.158, 13.18], [8.545, 7.534, 8.117], [7.722, 5.534, 22.062], [5.414, 1.472, 16.465], [2.47, 6.654, 22.359], [2.379, 1.55, 20.272], [2.934, 4.064, 19.788], [9.472, 1.402, 22.36], [7.744, 5.075, 18.512], [7.72, 8.061, 21.87], [6.675, 5.992, 12.716], [4.22, 4.07, 23.459], [4.212, 2.813, 21.876], [5.971, 8.026, 23.822], [2.47, 1.405, 22.36], [2.005, 5.893, 14.124], [5.972, 6.652, 22.354], [4.22, 9.319, 23.457], [2.473, 5.22, 23.889], [3.445, 7.929, 12.96], [9.345, 8.898, 15.269], [0.718, 8.06, 21.873], [0.929, 6.983, 19.456], [8.667, 0.239, 18.638], [4.208, 2.434, 19.658], [5.974, 5.218, 23.882], [0.719, 2.811, 21.878], [6.485, 9.089, 14.24], [3.752, 8.298, 17.28], [5.972, 1.402, 22.359], [9.472, 2.775, 23.83], [2.468, 8.027, 23.828], [5.971, 10.466, 23.885], [2.472, 10.468, 23.886], [4.22, 0.288, 22.067], [7.72, 2.81, 21.875], [5.794, 1.188, 20.21], [7.246, 1.851, 16.15], [7.797, 3.286, 19.77], [7.768, 7.092, 19.266], [4.27, 5.587, 19.612], [9.477, 1.784, 15.777], [0.524, 2.371, 18.033], [0.721, 9.316, 23.457], [7.722, 9.315, 23.456], [9.472, 10.465, 23.887], [7.86, 2.161, 18.098], [0.849, 5.233, 18.736], [5.905, 6.893, 20.16], [8.351, 5.221, 16.565], [5.62, 3.948, 19.636], [7.722, 0.286, 22.068], [3.551, 1.503, 15.924], [7.426, 8.576, 15.945], [9.47, 8.024, 23.825], [0.865, 3.486, 19.714], [3.364, 1.931, 17.924], [7.723, 4.068, 23.455], [7.052, 3.916, 15.732], [9.47, 5.218, 23.884], [10.41, 10.142, 17.99], [0.722, 4.067, 23.462], [7.728, 10.406, 16.754], [5.97, 2.778, 23.827], [2.673, 6.706, 20.321], [0.722, 0.284, 22.067], [0.723, 5.532, 22.068], [2.47, 2.777, 23.832], [9.473, 6.651, 22.355], [4.212, 8.062, 21.873], [9.156, 1.395, 20.201], [4.22, 5.536, 22.068], [2.65, 10.267, 16.652], [9.496, 6.958, 20.161], [8.285, 7.203, 17.302], [1.941, 0.269, 18.593], [1.57, 8.126, 18.017], [5.52, 4.552, 14.219], [7.526, 9.156, 19.26], [9.436, 0.263, 14.138], [2.108, 3.859, 13.968], [4.921, 6.749, 11.746], [1.518, 2.563, 15.6], [5.667, 8.466, 16.958], [1.065, 10.287, 14.452], [10.021, 4.235, 16.361], [3.744, 9.476, 18.984], [2.314, 9.924, 12.843], [2.699, 7.974, 15.514], [9.357, 0.94, 10.141], [5.42, 9.403, 20.19], [0.789, 9.018, 16.137], [3.941, 3.248, 14.798], [4.283, 4.75, 12.319]]}, "structure_after_r2SCAN": {"cell_angstrom": [10.5, 10.5, 29.0], "elements": "O O O O Si O O Si Si Si O O Si O O O O Si Si O O O O O Si Si O Si O O O O O Si Si Si O Si Si Si Si O O O O O O Si O O O O O O O O O O Si Si Si O O Si O O Si O O O Si O O O Hf O O Hf O O O Hf O O Hf O Hf Hf O O O O Hf Hf Hf O O O Hf Hf O O O O O O O Hf Hf Hf Hf O O Hf Hf O O O O Hf O O Hf Hf O Hf O Hf O O O Hf O O O O O O Hf O O O O O O Lu O Lu O Dy Lu Dy O O O O O Dy O O Dy Lu O O", "tags": "01001011111001110110111010011010100000000111001001101010000100000110111021211212122221222112111221122222221111111222111112112112121212122222121111111111111111111111", "positions_angstrom": [[6.782, 2.084, 7.351], [7.126, 0.906, 14.111], [2.41, 1.189, 8.148], [6.141, 0.869, 5.111], [10.581, 7.297, 11.507], [6.708, 7.78, 6.38], [9.172, 4.584, 12.65], [10.521, 1.716, 11.022], [9.917, 4.675, 11.185], [5.96, 10.307, 13.678], [2.503, 2.913, 12.026], [4.824, 8.987, 5.232], [7.979, 6.825, 6.798], [5.053, 2.261, 11.768], [4.794, 6.072, 9.742], [10.303, 7.516, 9.902], [10.348, 5.186, 8.033], [2.47, 0.371, 9.548], [9.552, 6.412, 8.971], [9.706, 1.882, 7.754], [1.387, 0.924, 10.587], [5.863, 10.255, 12.01], [8.903, 5.387, 10.091], [5.014, 4.557, 7.548], [5.238, 0.858, 11.012], [10.426, 5.354, 6.418], [1.465, 5.712, 5.966], [0.225, 2.516, 16.423], [2.208, 9.333, 9.137], [2.702, 5.34, 8.244], [9.673, 3.816, 20.083], [10.083, 3.88, 5.861], [10.309, 1.571, 12.574], [9.359, 0.531, 8.588], [7.016, 2.098, 5.738], [4.957, 0.007, 5.839], [5.346, 5.989, 5.29], [6.513, 0.741, 8.208], [1.21, 9.049, 7.872], [5.143, 7.518, 5.899], [9.977, 2.309, 6.207], [9.16, 7.197, 12.377], [4.41, 0.119, 14.132], [8.327, 6.192, 14.76], [9.336, 6.486, 5.922], [7.905, 10.429, 8.227], [3.777, 0.268, 10.543], [2.366, 6.455, 7.116], [0.948, 1.643, 5.872], [4.717, 6.134, 14.568], [6.11, 1.088, 9.706], [7.331, 5.355, 6.987], [0.638, 5.732, 11.471], [8.602, 1.874, 5.398], [3.894, 3.584, 9.805], [1.222, 7.476, 7.662], [6.362, 3.542, 5.338], [3.753, 7.246, 6.762], [2.174, 0.802, 6.552], [3.274, 6.774, 14.2], [5.979, 4.816, 6.268], [10.334, 9.829, 8.147], [5.356, 10.391, 7.437], [4.13, 4.898, 8.864], [1.809, 9.721, 6.524], [0.949, 8.492, 12.047], [3.891, 3.393, 11.422], [3.577, 0.885, 5.732], [10.452, 3.282, 10.615], [4.155, 6.221, 17.788], [8.39, 5.968, 13.141], [8.545, 7.534, 8.117], [7.878, 5.299, 21.94], [5.492, 1.411, 16.382], [2.626, 6.418, 22.237], [2.544, 1.318, 20.167], [3.09, 3.855, 19.694], [9.628, 1.166, 22.238], [7.884, 4.889, 18.441], [7.876, 7.825, 21.748], [6.858, 5.733, 12.701], [4.376, 3.834, 23.337], [4.368, 2.578, 21.754], [6.127, 7.79, 23.7], [2.626, 1.169, 22.238], [2.102, 5.702, 14.046], [6.129, 6.416, 22.232], [4.376, 9.083, 23.335], [2.629, 4.984, 23.767], [3.564, 7.706, 12.844], [9.446, 8.802, 15.151], [0.874, 7.824, 21.751], [1.078, 6.786, 19.332], [8.774, 0.041, 18.534], [4.349, 2.226, 19.532], [6.13, 4.982, 23.761], [0.875, 2.575, 21.756], [6.58, 8.874, 14.1], [3.87, 8.095, 17.142], [6.128, 1.167, 22.237], [9.628, 2.539, 23.709], [2.624, 7.791, 23.706], [6.127, 10.231, 23.764], [2.628, 10.233, 23.765], [4.376, 0.052, 21.945], [7.876, 2.575, 21.753], [5.914, 0.949, 20.087], [7.337, 1.671, 16.073], [7.94, 3.111, 19.665], [7.908, 6.914, 19.179], [4.413, 5.387, 19.486], [9.578, 1.573, 15.716], [0.602, 2.159, 17.982], [0.877, 9.08, 23.336], [7.878, 9.079, 23.334], [9.628, 10.229, 23.765], [7.993, 1.975, 18.008], [1.007, 5.026, 18.643], [6.043, 6.68, 20.045], [8.449, 5.03, 16.484], [5.756, 3.735, 19.516], [7.878, 0.05, 21.947], [3.62, 1.351, 15.824], [7.552, 8.404, 15.829], [9.626, 7.788, 23.703], [1.015, 3.288, 19.626], [3.433, 1.761, 17.815], [7.879, 3.833, 23.333], [7.162, 3.741, 15.638], [9.626, 4.982, 23.763], [10.506, 9.939, 17.858], [0.878, 3.831, 23.34], [7.787, 10.225, 16.67], [6.126, 2.542, 23.705], [2.821, 6.504, 20.198], [0.878, 0.048, 21.946], [0.879, 5.297, 21.947], [2.626, 2.542, 23.71], [9.629, 6.416, 22.234], [4.368, 7.827, 21.751], [9.314, 1.15, 20.1], [4.376, 5.301, 21.946], [2.754, 10.093, 16.533], [9.65, 6.758, 20.043], [8.357, 7.028, 17.208], [2.05, 0.074, 18.479], [1.677, 7.904, 17.859], [5.571, 4.333, 14.14], [7.639, 8.963, 19.171], [9.582, 0.177, 14.003], [2.027, 3.664, 13.903], [5.169, 6.655, 11.721], [1.601, 2.356, 15.579], [5.772, 8.308, 16.829], [1.189, 10.198, 14.306], [10.118, 4.032, 16.286], [3.839, 9.249, 18.856], [2.532, 9.696, 12.799], [2.813, 7.828, 15.354], [9.387, 0.918, 10.151], [5.516, 9.188, 20.066], [0.9, 8.874, 16.002], [3.932, 3.074, 14.649], [4.428, 4.693, 12.228]]}, "notes_on_the_results": {"known_limit": "Where our DFT code holds a lanthanide's 4f shell in the core, it uses pslibrary's PAW files with an added f projector. That projector was set by agreement with VASP, so a repeat in VASP isn't wholly independent. "}, "run_times": ["melt and quench of 2 cells with the learned potential PET-MAD, 64 runs (164 atoms): 3,044 to 5,144 s each on 4 vCPUs (AMD EPYC).", "r²SCAN relaxation in our DFT code, 128 runs (164 atoms): 127 to 1,263 s each on 16 vCPUs (AMD EPYC, Intel Xeon).", "HSE06 single point in our DFT code, 4 runs (164 atoms): 567 to 900 s each on 16 vCPUs (AMD EPYC)."]}